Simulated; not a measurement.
{"formula": "Ba2MgIn", "space_group": "Cmcm", "property": "magnetic moments under pressure", "method": {"name": "r²SCAN, from cells of slightly less and more volume with the shape and atoms relaxed, at 0 K", "program": "dft", "known_error": "In our tests of r²SCAN on three strongly magnetic metals, the net moment's fall with pressure was within 12% of the measured one in two of them, but three times too small in YFe₂, and in 29 crystals whose d ln m/d ln V was 1 or more, another meta-GGA found no magnetic order in half, and typically differed by a factor of two in the rest."}, "caution": "The crystal's structure or ground state is in some doubt; see the notes after the results.", "structure": {"cell": {"a": 10.854, "b": 8.944, "c": 6.377}, "sites": [["Ba", "8g", 0.173, 0.358, 0.25], ["Mg", "4a", 0, 0, 0], ["In", "4c", 0, 0.718, 0.25]], "relaxed_in": "r²SCAN", "starting_structure": "a calculated one from the Alexandria database"}, "values": {"log_moment_slope_with_log_volume": 1.15, "hydrostatic_bulk_modulus_GPa": 22.3}, "ground_state": {"method": "r²SCAN", "program": "dft", "energy_above_hull_meV_per_atom": 0, "magnetic_order": "ferromagnetic"}, "notes_on_the_results": {"notes": ["With 2% less and more volume (steps of 0.02 in ln V), and the shape and atoms relaxed, in the same magnetic order, the pressure changes by +0.46 and −0.43 GPa, which is a bulk modulus of 22.3 GPa. Each 1% of volume changes a by 0.33%, b by 0.29% and c by 0.38%.", "The integral of the spin density's size, which is 0.20 μB per atom, changes by −2.40% when squeezed and by +2.18% when stretched, so d ln m/d ln V is 1.15. The net moment changes by −0.023 and +0.021 μB per formula unit.", "The remaining notes are on the crystal's structure and ground state.", "DFT often gives a metal weak moments that the real one lacks, so this one's may not be real."]}, "run_times": {"this_property": ["r²SCAN relaxation in a fixed cell, 6 runs (8 atoms, 288 k-points, spin-polarised): from 20 s (1 step) to 37 s (3 steps) on 16 vCPUs (AMD EPYC), summing to 2.7 min."]}}